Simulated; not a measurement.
{"formula": "La3BiO6", "space_group": "R-3", "property": "surface energy and band edges", "of": {"face": "(1 0 -1 1)", "terminations": ["half a plane of La, with O at 0.44 Å beneath it as cut", "half a plane of La, with O at 0.49 Å beneath it as cut"]}, "method": {"name": "r²SCAN on a slab", "program": "dft"}, "notes": ["The cut leaves half of one plane on each side, and a face that ends in a whole plane can have very different values.", "The cut breaks 9.8 La–O (2.38 to 2.51 Å) and 3.9 Bi–O (2.37 to 2.40 Å) bonds per nm², for the two new faces together.", "The slab's two sides differ, so its energy and stress are their means, and any pair of numbers is in the order of the terminations.", "The slab is bare and stoichiometric. A learned potential (PET-OMat) chose its cut.", "The values leave out spin–orbit coupling.", "The remaining notes are on the crystal's structure and ground state.", "With spin–orbit coupling a gap in r²SCAN is usually too narrow, so it needn't be nearer the real one than the gap without."], "caution": "Some of these results are doubtful; see the notes after them.", "structure": {"cell": {"a": 10.253, "c": 11.95}, "sites": [["La", "18f", 0.0389, 0.2656, 0.2087], ["Bi", "3a", 0, 0, 0], ["Bi", "3b", 0, 0, 0.5], ["O", "18f", 0.028, 0.1879, 0.8713], ["O", "18f", 0.0287, 0.2192, 0.4045]], "relaxed_in": "r²SCAN", "starting_structure": "a calculated one from the Alexandria database", "slab": {"atoms": 120, "thickness_A": 21.4, "surface_cell": {"a": 7.14, "b": 14.27, "gamma": 88.1}}}, "values": {"mean_surface_energy_J_per_m2": null, "ionisation_energy_eV": null, "electron_affinity_eV": null}, "ground_state": {"method": "r²SCAN", "program": "dft", "energy_above_hull_meV_per_atom": 56, "magnetic_order": "none"}, "notes_on_the_results": {"notes": ["As cut, the slab has an electric field inside, from a polar cut or from charge that passes between its sides, and it wasn't relaxed. Another termination of this face needn't have one. Such a field tilts a slab's levels, and makes its energy depend on its thickness. So its figures are unreliable, and none is given as a value.", "The remaining notes are on the crystal's structure and ground state.", "Without spin–orbit coupling, a wide gap in r²SCAN of an oxide of Bi is typically within about 10% of the measured edge of absorption."], "on_the_method": {"known_error": "None applies, since it gives no value."}}, "run_times": {"this_property": ["The learned potential PET-OMat, first guess at the structure, which DFT may not use (20 atoms): 9 s on 4 vCPUs (AMD EPYC).", "The learned potential PET-OMat, screening and relaxations of candidate slabs, 4 runs (at most 128 atoms): from 2.3 min (1 face) to 7.1 min (14 faces) on 16 vCPUs (AMD EPYC), summing to 14 min.", "r²SCAN relaxation in a fixed cell, 4 runs (cell with vacuum): from 2.0 min (80 atoms, 6 k-points, 9 steps) to 4.5 min (160 atoms, 3 k-points, 11 steps) on 16 vCPUs (AMD EPYC), summing to 12 min.", "r²SCAN single point, 12 runs: from 12 s (40 atoms, 24 k-points) to 11 min (120 atoms, 32 k-points, cell with vacuum) on 16 vCPUs, summing to 32 min.", "r²SCAN single point, 3 runs (20 atoms): from 11 s (33 k-points) to 35 s (52 k-points) on 4 vCPUs, summing to 67 s.", "r²SCAN single point with band energies (160 atoms, 3 k-points, bands at 11 k-points, cell with vacuum): 4.9 min on 16 vCPUs (AMD EPYC).", "r²SCAN single point with band energies (20 atoms, 3×3×3 k-mesh, bands at 1 k-point): 11 s on 4 vCPUs (AMD EPYC).", "HSE06 single point with band energies (20 atoms, 3×3×3 k-mesh, bands at 2 k-points): 28 s on 16 vCPUs (AMD EPYC).", "HSE06 single point (100 atoms, 2 k-points, cell with vacuum): 43 min on 32 vCPUs (AMD EPYC).", "Together these used 40 vCPU-hours.", "These runs were for 5 cuts of its faces together."]}}